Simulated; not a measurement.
{"formula": "Li2TiGeO5", "space_group": "P4/nmm", "property": "the electronic and static permittivities, Born charges and optical vibrations at Γ", "method": {"name": "the dielectric response, starting from the crystal as relaxed in r²SCAN", "program": "our DFT code", "run_in": "r²SCAN", "as_run": ["Our DFT code calculated the response to a field and the vibrations at Γ by perturbation theory in r²SCAN, for the relaxed crystal."], "by_quantity": ["birefringence: r²SCAN, of the electrons alone, at long wavelengths; in size", "refractive index: r²SCAN, of the electrons alone, at long wavelengths"], "in_general": "Perturbation theory gives the electronic permittivity and, except in most magnets, the Born charges. Where it can't take the ground state's functional, another stands in. Harmonic vibrations give the ions' part. Against measurements, r²SCAN's electronic permittivity was typically 5% off (HSE06's 2%), at worst 31% high or 66% low, and the top frequency 3%. Across 120 crystals, r²SCAN's static permittivity was typically 4% off below 20, and 21% above. Our DFT code gives the electrons' response and force constants. A repeat uses VASP. Our own scripts take slopes where runs give only forces or Berry phases, impose symmetry and sum rules, find the modes, and apply Gonze and Lee's formulas."}, "notes": ["Our DFT code calculated the response to a field and the vibrations at Γ by perturbation theory in r²SCAN, for the relaxed crystal."], "caution": "Some of these results are doubtful; see the notes after them.", "values": {"electronic_permittivity": 3.49, "static_permittivity": null, "refractive_index": 1.869, "birefringence": 0.083, "lowest_optical_vibration_at_Γ_in_cm⁻¹": -65, "highest_vibration_at_Γ_without_the_longitudinal_shift_in_cm⁻¹": 863, "highest_vibration_at_Γ_with_the_longitudinal_shift_in_cm⁻¹": 932}, "structure": {"origin_choice": 2, "cell": {"a": 6.603, "c": 4.432}, "sites": [["Li", "4d", 0, 0, 0], ["Ti", "2c", 0.25, 0.25, 0.3914], ["Ge", "2b", 0.75, 0.25, 0.5], ["O", "2c", 0.25, 0.25, 0.7756], ["O", "8i", 0.25, 0.5367, 0.2662]], "relaxed_in": "r²SCAN", "starting_structure": "a calculated one from the Materials Project"}, "notes_on_the_results": {"notes": ["Electronic permittivity ε∞, with the ions held: 3.60 in the plane of a and b and 3.29 along c, with a mean of 3.49. Well below the gap and above the vibrations, the mean gives a refractive index of 1.869, and the birefringence is 0.083, with the lower index for a field along c.", "Born charges in e, as means over directions: Li +1.14 (principal values +0.97, +1.08 and +1.36), Ti +4.21 (principal values +3.49, +4.57 and +4.57), Ge +3.44 (principal values +2.36, +3.97 and +3.97), O1 −1.74 (principal values −3.04, −1.09 and −1.09), O2 −2.04 (principal values −3.32, −1.45 and −1.37).", "The static permittivity is too unsure to count as a result. A vibration at Γ is imaginary, at 65i cm⁻¹, so in r²SCAN the crystal would distort, unless zero-point motion or heat holds it. The ions' response holds only at a minimum. Moving the atoms along the vibration at 65i cm⁻¹ would lower the space group to Aem2 or Pmn2_1, or further, depending on how its components are combined. From the electrons and the real vibrations alone, the static permittivity would be 10.6 in the plane of a and b and 8.96 along c, with a mean of 10.1.", "Optical vibrations at Γ, without the longitudinal shift, run from 65i to 863 cm⁻¹, and number 51. The lowest one's kinetic energy is 59% Li and 40% O, and the highest one's 88% O. With the field that a long polar wave brings, the highest frequency in any direction is 932 cm⁻¹, and that vibration's kinetic energy is 76% O and 18% Ti.", "By site, the lowest vibration's kinetic energy is 59% Li and 37% O1."], "on_the_method": {"caveats": ["The static permittivity is too unsure to count as a result. A vibration at Γ is imaginary, at 65i cm⁻¹, so in r²SCAN the crystal would distort, unless zero-point motion or heat holds it."]}}, "run_times": {"this_calculation": ["Our DFT code, r²SCAN DFPT Γ-point phonons, permittivity and Born charges with their ground state (18 atoms, 48 k-points): 4.6 min on 16 vCPUs (Intel Xeon)."]}}